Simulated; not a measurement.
{"material": "amorphous Ta₈₆Hf₁₄ oxide", "family": "optical oxide films and glasses", "design": {"base": "Ta", "second": "Hf", "second_percent": 14, "third": null, "third_percent": 0, "fourth": null, "fourth_percent": 0}, "nominal_atomic_percent": {"Hf": 4.08, "O": 70.85, "Ta": 25.07}, "method": "One cell of this glass, which learned potentials quenched from the melt and DFT then relaxed. One cell's values scatter about the glass's. Springs kept the hot anions from pairing. So fast a quench leaves more disorder than a real glass has, and the composition may really crystallise or unmix. VASP then calculated the cells in r²SCAN+rVV10 at one k-point, without spin. A cell counts as relaxed if no force is over 0.15 eV/Å. A learned potential proposes how the ions follow a strain or a field, and directions in which it slides are pinned. That can leave one cell's modulus a fifth too high. The moduli are Voigt's averages, an upper bound. Neighbours are counted within 1.32 times the cation's usual distance to its three nearest anions, and their means are over the cations. The mean bond length averages each kind of bond's median. The formation energy is from the elements' crystals and molecules, whose runs had their own cutoff and k-meshes, with no correction. The electrons' responses are plain r²SCAN's. The spectrum is of independent electrons on a finer mesh, with the empty bands raised by HSE06's shift. Tauc's line is fitted where α is 30,000 to 200,000 per cm, and no gap is given where it ends well below the cells' lowest transitions. The index is at 633 nm, from ε∞ in a finite field, with that spectrum's dispersion.", "check_against_measurements": {"summary": "Against measurements on dense films and bulk glasses of oxides and oxynitrides, this method's mean error, and its root-mean-square error in a change, were: density 1% low and 5% (45 cases); Young's modulus 18% low and 21% (29 cases); index 1% high and 3% (34 cases); dielectric constant κ 3% low and 37% (76 cases); Tauc gap 13% low and 23% (31 cases, and 1 with no value). Over amorphous materials of all sorts, they were 1% high and 2% for 50 bond lengths, and 1% high and 13% for 53 coordination numbers. No formation energy or thermal conductivity was compared.", "properties": {"density": {"bar": "met", "least_change_taken_as_resolved": "12%"}, "Young's modulus": {"bar": "missed, with an error in a change of 21% (23% among films), against a bar of 11% and 64% for predicting no change", "least_change_taken_as_resolved": "26%"}, "refractive index": {"bar": "missed, with an error in a change of 4.1% among films, against a bar of 3.5% and 19% for predicting no change", "least_change_taken_as_resolved": "7%"}, "dielectric constant κ": {"bar": "missed, with an error in a change of 37% (45% among films), against a bar of 15% and 90% for predicting no change", "least_change_taken_as_resolved": "57%"}, "Tauc gap": {"bar": "missed, with an error in a change of 23%, against a bar of 9% and 39% for predicting no change", "least_change_taken_as_resolved": "26%"}, "mean bond length": {"bar": "missed, with an error in a change of 2.7% among films, against a bar of 2% and 22% for predicting no change", "least_change_taken_as_resolved": "4%"}, "mean coordination number": {"bar": "missed, with an error in a change of 13% (15% among films), against a bar of 10% and 69% for predicting no change", "least_change_taken_as_resolved": "17%"}}}, "atoms_in_the_cell": {"Hf": 4, "O": 73, "Ta": 26}, "density_g_per_cm3": 7.473, "youngs_modulus_gpa": 108.265, "mean_coordination": 5.8, "mean_bond_length_angstrom": 1.979, "formation_energy_ev_per_atom": -3.102, "static_dielectric_constant": 18.343, "refractive_index": 2.08, "tauc_gap_ev": 4.625, "bulk_modulus_gpa": 92.157, "shear_modulus_gpa": 41.506, "electronic_dielectric_constant": 4.151, "hse06_gap_between_levels_at_gamma_ev": 4.676, "failures": [], "structure_from_the_learned_potential": {"cubic_cell_side_angstrom": 11.493, "positions_angstrom": {"Hf": [[6.842, 8.323, 9.683], [5.89, 10.366, 7.424], [7.285, 6.922, 6.184], [0.941, 5.087, 0.669]], "O": [[0.249, 8.455, 1.165], [9.554, 3.872, 3.932], [1.397, 6.121, 2.514], [7.114, 4.862, 6.753], [3.94, 6.914, 2.126], [9.522, 3.375, 0.006], [1.239, 3.638, 3.887], [6.513, 0.837, 7.524], [1.541, 1.698, 1.612], [1.949, 4.745, 7.101], [9.77, 1.614, 2.346], [9.569, 9.212, 7.27], [8.283, 1.646, 4.784], [6.233, 0.77, 3.37], [4.567, 4.832, 7.67], [9.013, 7.629, 1.33], [8.921, 6.653, 7.303], [0.843, 6.437, 4.892], [3.103, 0.287, 3.742], [8.203, 8.125, 4.795], [4.534, 10.276, 6.002], [2.833, 0.069, 11.365], [2.169, 8.717, 3.682], [6.17, 6.512, 9.052], [0.934, 3.513, 10.978], [3.456, 5.204, 4.604], [7.542, 2.677, 2.331], [2.714, 4.199, 1.348], [6.615, 7.606, 2.626], [4.696, 9.463, 3.241], [7.498, 10.294, 9.816], [3.677, 2.645, 10.627], [3.312, 8.941, 0.705], [8.537, 2.897, 6.838], [10.068, 0.01, 5.864], [8.254, 4.77, 9.37], [5.036, 0.419, 10.041], [1.938, 6.721, 0.101], [5.981, 7.918, 11.465], [9.243, 0.703, 8.262], [7.602, 10.64, 6.121], [10.96, 9.059, 4.907], [8.849, 10.595, 3.708], [0.771, 1.079, 4.487], [5.368, 4.516, 2.401], [6.293, 3.274, 4.667], [5.922, 3.546, 9.777], [2.796, 7.576, 6.353], [7.937, 11.406, 1.23], [9.668, 9.874, 11.385], [7.454, 1.524, 10.689], [5.28, 6.745, 5.957], [0.423, 1.997, 7.034], [10.905, 4.54, 5.833], [10.139, 6.487, 3.512], [10.648, 5.872, 11.197], [8.796, 7.756, 9.861], [10.991, 5.457, 8.515], [1.322, 1.303, 9.661], [4.924, 9.54, 9.281], [11.256, 8.141, 9.782], [10.243, 0.735, 10.621], [11.055, 4.359, 2.035], [7.775, 5.649, 4.554], [1.714, 10.276, 5.735], [8.269, 5.115, 1.888], [5.288, 2.031, 1.127], [0.237, 11.108, 7.984], [0.28, 7.808, 7.139], [6.769, 8.573, 7.546], [3.758, 2.794, 3.442], [10.71, 3.062, 8.909], [5.438, 10.268, 0.808]], "Ta": [[0.276, 4.084, 7.364], [11.055, 1.097, 8.976], [3.671, 5.898, 6.319], [9.203, 9.625, 5.352], [0.398, 0.208, 6.15], [10.228, 8.147, 11.389], [9.918, 4.528, 10.003], [5.24, 8.402, 1.645], [8.499, 11.415, 10.937], [8.18, 0.683, 2.985], [4.209, 10.374, 10.94], [3.436, 10.123, 4.436], [10.198, 7.715, 8.196], [1.946, 7.826, 1.601], [8.013, 3.75, 5.199], [5.641, 2.519, 2.977], [2.105, 1.977, 11.21], [11.336, 5.077, 3.934], [3.664, 5.069, 2.69], [8.21, 0.981, 6.734], [5.611, 2.006, 10.795], [1.988, 1.975, 3.363], [8.34, 6.693, 2.829], [9.313, 3.417, 1.883], [1.108, 8.155, 5.495], [6.31, 4.815, 8.477]]}}, "structure_relaxed_by_dft": {"cubic_cell_side_angstrom": 11.354, "positions_angstrom": {"Hf": [[6.691, 8.014, 9.618], [5.85, 10.309, 7.699], [7.158, 6.879, 6.102], [0.893, 5.193, 0.593]], "O": [[0.163, 8.369, 1.27], [9.485, 3.829, 3.902], [1.484, 6.006, 2.489], [6.936, 4.8, 6.602], [3.854, 6.891, 2.099], [9.446, 3.239, 0.005], [1.255, 3.557, 3.871], [6.391, 0.936, 7.365], [1.514, 1.61, 1.574], [1.927, 4.658, 6.996], [9.739, 1.568, 2.415], [9.426, 9.032, 7.287], [8.07, 1.629, 4.742], [6.106, 0.761, 3.126], [4.484, 4.819, 7.532], [8.814, 7.683, 1.343], [8.749, 6.468, 7.241], [0.939, 6.421, 4.829], [3.203, 0.394, 3.873], [8.264, 8.022, 4.793], [4.635, 10.186, 6.066], [3.442, 0.61, 11.261], [2.18, 8.672, 3.678], [6.002, 6.195, 9.219], [0.817, 3.674, 10.663], [3.407, 5.097, 4.492], [7.5, 2.661, 2.226], [2.583, 4.036, 1.134], [6.54, 7.503, 2.819], [4.716, 9.443, 3.212], [7.278, 10.09, 9.442], [3.559, 2.936, 10.173], [3.096, 9.091, 0.743], [8.49, 2.936, 6.783], [9.826, 0.146, 5.943], [8.096, 4.555, 9.274], [4.846, 0.13, 9.334], [1.944, 6.795, 0.13], [5.986, 7.667, 0.137], [9.018, 0.639, 8.402], [7.512, 10.474, 6.232], [11.042, 9.49, 5.194], [8.696, 10.448, 3.7], [0.754, 0.949, 4.467], [5.249, 4.573, 2.23], [6.157, 3.298, 4.459], [5.796, 2.998, 9.104], [2.826, 7.581, 6.391], [7.981, 11.32, 1.074], [9.432, 9.732, 10.999], [7.039, 1.322, 10.462], [5.19, 6.665, 5.713], [0.43, 1.887, 7.009], [10.786, 4.528, 5.779], [10.123, 6.481, 3.452], [10.428, 5.843, 11.121], [8.677, 7.49, 9.775], [10.852, 5.359, 8.447], [1.266, 1.241, 9.847], [4.794, 9.089, 9.38], [11.158, 7.994, 9.687], [10.128, 0.759, 10.583], [11.002, 4.328, 2.011], [7.71, 5.585, 4.473], [1.943, 10.138, 5.82], [8.276, 5.086, 1.831], [5.219, 2.214, 0.869], [0.26, 10.885, 7.941], [0.236, 7.629, 7.032], [6.564, 8.338, 7.521], [3.679, 2.828, 3.203], [10.53, 2.969, 8.798], [5.483, 10.085, 0.679]], "Ta": [[0.282, 3.946, 7.28], [10.97, 1.044, 8.917], [3.615, 5.824, 6.213], [9.039, 9.618, 5.436], [0.368, 11.326, 6.059], [10.058, 8.053, 11.257], [9.788, 4.431, 9.91], [5.246, 8.224, 1.752], [8.356, 11.325, 10.514], [8.073, 0.632, 2.836], [4.138, 10.191, 10.832], [3.564, 10.067, 4.538], [10.051, 7.491, 8.152], [1.907, 7.862, 1.697], [7.868, 3.697, 5.091], [5.586, 2.533, 2.715], [2.12, 2.311, 11.143], [11.272, 5.036, 3.915], [3.51, 4.931, 2.599], [8.113, 1.055, 6.712], [5.156, 1.748, 10.373], [1.96, 1.875, 3.342], [8.309, 6.626, 2.827], [9.289, 3.345, 1.886], [1.205, 8.118, 5.53], [6.251, 4.608, 8.354]]}}, "run_times": ["melt and quench on the learned potential PET-MAD-S 1.6 (with VASP's single points, to correct its pressure), 5 runs (96 to 103 atoms): 7,028 to 13,793 s each on 4 vCPUs (AMD EPYC).", "r²SCAN+rVV10 relaxation in VASP, 6 runs (96 to 103 atoms): 647 to 2,172 s each on 16 vCPUs (AMD EPYC, Intel Xeon).", "r²SCAN response to a field in VASP, 4 runs (96 to 103 atoms): 2,270 to 3,712 s each on 16 vCPUs (AMD EPYC).", "r²SCAN+rVV10 force constants in VASP, 4 runs (96 to 103 atoms): 727 to 1,064 s each on 16 vCPUs (AMD EPYC, Intel Xeon).", "r²SCAN+rVV10 elastic constants in VASP, 6 runs (96 to 103 atoms): 820 to 3,061 s each on 16 vCPUs (AMD EPYC, Intel Xeon).", "HSE06 levels in VASP, 4 runs (96 to 103 atoms): 283 to 491 s each on 16 vCPUs (AMD EPYC, Intel Xeon).", "r²SCAN optical spectrum in VASP, 4 runs (96 to 103 atoms): 450 to 1,815 s each on 16 vCPUs (AMD EPYC).", "r²SCAN response to a field in VASP (again, by damped steps, as the Born charges had missed their sum rule) (96 atoms): 4,203 s on 16 vCPUs (AMD EPYC).", "melt and quench on the learned potential PET-MAD-S 1.6 (96 atoms): 4,670 s on 4 vCPUs (Intel Xeon)."]}